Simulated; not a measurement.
{"formula": "Li3NbO4", "space_group": "I-43m", "property": "point defect", "of": {"defect": "Nb vacancy"}, "method": {"name": "r²SCAN supercell at one k-point, searched from several starting structures in PBEsol, corrected for its size, and set against HSE06's band edges", "program": "VASP 6.6.1, with our DFT code for the band edges and the permittivity, and pydefect 0.10.1 for the correction"}, "notes": ["Each charge's spin was chosen at a k-point that splits degenerate levels, and in PBEsol unless another came close there, so a higher one may be the true one. Only the nearest neighbours are listed, so longer bonds may be left out.", "The remaining notes are on the crystal's structure and ground state.", "In a wide-gap oxide of Ti, V, Nb, Ta, Mo or W, the gap in r²SCAN is typically 0 to 15% below the measured edge of absorption, by our tests."], "caution": "Some of these results are doubtful; see the notes after them.", "values": {"stable_charges": null, "transition_levels": null}, "structure": {"cell": {"a": 8.397}, "sites": [["Li", "24g", 0.1211, 0.1211, 0.3937], ["Nb", "8c", 0.3594, 0.3594, 0.3594], ["O", "8c", 0.1134, 0.1134, 0.1134], ["O", "24g", 0.123, 0.123, 0.6372]], "relaxed_in": "r²SCAN", "starting_structure": "a measured one from the Crystallography Open Database"}, "ground_state": {"method": "r²SCAN", "program": "our DFT code", "energy_above_hull_meV_per_atom": 0, "magnetic_order": "none"}, "notes_on_the_results": {"notes": ["Charges from +3 to −5 were calculated, in a supercell of 128 atoms whose images lie 11.9 Å apart. There, at one mean-value k-point, away from Γ, VASP relaxed 71 defect structures with PBEsol, and then, with r²SCAN, the best at each charge that the defect held. A relaxation stops, often at its first step in the second functional, once it is predicted to gain under 4 meV more in the first or 8 meV in the second, and that gain is counted. One that runs out of steps may have up to 50 meV left. The size correction (after Kumagai and Oba) uses a static permittivity of 17.3.", "The band edges are HSE06's, by our DFT code, 5.5 eV apart. Aligned by the mean electrostatic potential, HSE06's valence-band top lies 0.73 eV below r²SCAN's, and its conduction-band bottom 0.32 eV above r²SCAN's, whose gap is 4.47 eV with the supercell's settings. Unless it is said below, a deep level stays put while those edges move, so its depth changes by that edge's shift.", "The defect's levels aren't settled, since at a charge of 0 and −2 a run didn't finish or didn't settle.", "The study goes on without counting those runs of the defect, so none of the numbers below is settled. As the Fermi level rises through the gap, the defect's charge goes from +3 to +2, then 0, then −1, then −3, then −4, then −5. (+3/+2) lies 0.99 eV above the valence-band top and 4.53 eV below the conduction-band bottom. (+2/0) lies 1.08 eV above the valence-band top and 4.43 eV below the conduction-band bottom. It takes more than one electron at once (negative U), and there the charge +1 lies 0.14 eV higher. (0/−1) lies 2.38 eV above the valence-band top and 3.14 eV below the conduction-band bottom. (−1/−3) lies 3.44 eV above the valence-band top and 2.07 eV below the conduction-band bottom. It takes more than one electron at once (negative U), and there the charge −2 lies 0.14 eV higher. (−3/−4) lies 3.69 eV above the valence-band top and 1.82 eV below the conduction-band bottom. (−4/−5) lies 3.93 eV above the valence-band top and 1.59 eV below the conduction-band bottom.", "At a charge of −5, its 6 nearest O (at first 1.88 to 2.16 Å away) move about 0.25 Å outwards. At a charge of −4, with one unpaired electron and 87% of the atoms' spin on three O, its 6 nearest O (at first 1.88 to 2.16 Å away) move about 0.2 Å outwards. At a charge of −3, with two unpaired electrons and 90% of the atoms' spin on three O, its 6 nearest O (at first 1.88 to 2.16 Å away) move about 0.15 Å outwards. At a charge of −1, one O atom nearby moves 1.6 Å, into the empty site, and then has 2 O at 1.48 Å. At a charge of 0, with one unpaired electron and 95% of the atoms' spin on three O, one O atom nearby moves 1.7 Å, into the empty site, and then has 2 O at 1.36 Å.", "Formation energy, not settled: 3.70 eV with the Fermi level in mid-gap (0.94 eV at the valence-band top and −6.61 eV at the conduction-band bottom), under the conditions of growth that favour the defect most, with a chemical potential, counted from the element at 0 K, of −8.97 eV for Nb, in equilibrium with O₂ gas at 1000 K and 1 bar and solid Li₈Nb₂O₉ from the Materials Project. Under the conditions that favour it least, it costs 8.23 eV more. Where the energy is below zero, the defect would form until it had moved the Fermi level.", "At a charge of 0 the defect can capture an electron from the conduction-band bottom, which frees 3.14 eV. Its luminescence isn't settled, since its levels aren't, so these numbers are only for information. The atoms then move, by 1.7 amu^½ Å in mass-weighted distance, and give 1.49 eV to phonons, so the emission peaks at 1.64 eV. Of that relaxation, 0.41 eV is the correction for the cell's size, mostly for the ions' polarisation beyond it. The motion and its forces are only those within the cell. By the forces that set off that motion, the phonons' mean energy is 93 meV, and so the Huang–Rhys factor is 16. That makes the band 0.88 eV wide at half its height in the cold, and 0.90 eV at 300 K. The two states' parabolas cross 0.45 eV up, which is the classical barrier to capture without light. Any error in HSE06's gap passes into these energies.", "At a charge of 0 and −2 at least one starting structure didn't settle, or rearranged the whole cell, and is left out. At a charge of −3 or above, the vacancy's holes can bond the anions around it in many ways. So further starting structures brought those anions together, or moved one towards the empty site. The most promising new structures, if any, were also relaxed in r²SCAN, and count where it finds them clearly lower. A still lower one isn't ruled out. At a charge of −5 the correction for the cell's size is 3.6 eV. It takes the charge as a point, and hasn't been tested here at so high a charge, so what rests on that state is less sure than usual."], "on_the_method": {"known_error": "This sort of defect wasn't checked systematically, but donors' levels deeper than 0.1 eV were 0.4 eV from measured ones on average, and anion vacancies' 0.6 eV; formation energies were 0.5 eV off for Schottky and Frenkel pairs, nearly all in halides, and a like calculation of neutral oxygen vacancies was 0.8 eV off."}}, "run_times": {"this_property": ["Our DFT code, r²SCAN single point (32 atoms, 32 k-points): 11 s on 4 vCPUs (AMD EPYC).", "Our DFT code, HSE06 single point with band energies (32 atoms, 3×3×3 k-mesh, bands at 3 k-points): 59 s on 16 vCPUs (AMD EPYC).", "Our DFT code, r²SCAN single point with band energies (32 atoms, 4×4×4 k-mesh, bands at 4 k-points): 7 s on 4 vCPUs (AMD EPYC).", "Our DFT code, r²SCAN DFPT Γ-point phonons, permittivity and Born charges with their ground state (32 atoms, 32 k-points, further k-points of its own for the field's response): 29 s on 16 vCPUs (AMD EPYC).", "pydefect, finite-size charge corrections, 81 runs: 2 to 5 s each on 4 vCPUs, summing to 3.5 min.", "Its runs, timed or not, include those on the perfect crystal, and any on an element, but not those behind its hull of competing phases."]}}